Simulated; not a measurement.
{"formula": "Er2S3", "space_group": "P2_1/m", "property": "relaxed structure and ground state", "method": {"name": "rVV10", "program": "VASP 6.6.1", "in_general": "The crystal is relaxed with density functional theory in VASP, a plane-wave PAW code, using rVV10, a nonlocal van der Waals functional, with spin. DFT starts from a learned potential's guess (PET-MAD or PET-OMat) where that lies near the starting structure, and from the starting structure too where the guess goes far. A few collinear magnetic orders are tried wherever a moment survives, and the relaxation keeps the starting symmetry unless such an order lowers it. All this is at 0 K, for perfectly ordered crystals, without zero-point energy, spin–orbit coupling or a Hubbard U. VASP gives the energies, forces and stresses, and our own optimiser moves the atoms and the cell, with the stress corrected for the finite cutoff.", "caveats": ["Holding 4f in the core can leave false steps in formation energy against La and Lu, which keep it in the valence. We haven't measured them in rVV10. A frozen 4f shell overstates the lanthanides' contraction. In our r²SCAN tests against measured cells, insulators' volumes were typically 2% too large with Pr or Nd and 1 to 2% too small with Dy to Tm, against 0.5% too large with Y, La or Lu.", "Our PAW files hold the 4f electrons of Er in the core, as those of a trivalent ion, so its 4f moments and levels are left out unless a method treats that shell by name."]}, "notes": ["Er is calculated as trivalent, with its 4f electrons held in the core, so their moment and levels are left out.", "Holding 4f in the core can leave false steps in formation energy against La and Lu, which keep it in the valence. We haven't measured them in rVV10. A frozen 4f shell overstates the lanthanides' contraction. In our r²SCAN tests against measured cells, insulators' volumes were typically 2% too large with Pr or Nd and 1 to 2% too small with Dy to Tm, against 0.5% too large with Y, La or Lu."], "values": {"volume_Å3_per_atom": 23.59, "density_g_per_cm3": 6.06, "formation_energy_eV_per_atom": -2.154, "band_gap_eV": 1.47, "least_direct_gap_eV": 1.47, "magnetic_order_without_4f_moments": "none"}, "structure": {"cell": {"a": 10.142, "b": 4.001, "c": 17.643, "beta": 98.62}, "sites": [["Er", "2e", 0.0121, 0.25, 0.1011], ["Er", "2e", 0.3116, 0.25, 0.4797], ["Er", "2e", 0.3125, 0.25, 0.7795], ["Er", "2e", 0.3755, 0.25, 0.0699], ["Er", "2e", 0.6709, 0.25, 0.7187], ["Er", "2e", 0.9506, 0.25, 0.3849], ["S", "2e", 0.134, 0.25, 0.9686], ["S", "2e", 0.1792, 0.25, 0.3176], ["S", "2e", 0.2328, 0.25, 0.6274], ["S", "2e", 0.4469, 0.25, 0.9246], ["S", "2e", 0.4928, 0.25, 0.2324], ["S", "2e", 0.5478, 0.25, 0.5765], ["S", "2e", 0.7903, 0.25, 0.8683], ["S", "2e", 0.8632, 0.25, 0.2175], ["S", "2e", 0.8844, 0.25, 0.5325]], "relaxed_in": "rVV10", "starting_structure": "a measured one from the Crystallography Open Database", "before_relaxation": {"space_group": "P2_1/m", "cell": {"a": 10.072, "b": 3.976, "c": 17.389, "beta": 98.66}, "sites": [["Er", "2e", 0.0132, 0.25, 0.1014], ["Er", "2e", 0.311, 0.25, 0.4794], ["Er", "2e", 0.313, 0.25, 0.7796], ["Er", "2e", 0.3755, 0.25, 0.07], ["Er", "2e", 0.6705, 0.25, 0.7188], ["Er", "2e", 0.9508, 0.25, 0.3849], ["S", "2e", 0.1331, 0.25, 0.9685], ["S", "2e", 0.1795, 0.25, 0.3171], ["S", "2e", 0.2321, 0.25, 0.6269], ["S", "2e", 0.4474, 0.25, 0.9244], ["S", "2e", 0.4925, 0.25, 0.2323], ["S", "2e", 0.5481, 0.25, 0.5762], ["S", "2e", 0.7892, 0.25, 0.8688], ["S", "2e", 0.863, 0.25, 0.2176], ["S", "2e", 0.8847, 0.25, 0.5335]]}}, "measured": ["Measured at an unlisted temperature: a = 10.072 Å, b = 3.976 Å, c = 17.389 Å and β = 98.66° (Journal of Alloys and Compounds 323, 91, 2001; COD 1526828). The relaxed volume is 2.8% larger. In the measured cell, the relaxed fractional coordinates put every atom within 0.02 Å of its measured place."], "notes_on_the_results": {"notes": ["Relaxed Er₂S₃: space group P2_1/m, 30 atoms in the primitive cell, 23.59 Å³ per atom, 6.06 g/cm³", "Neighbours: Er1 and Er3 have 6 S at 2.68 to 2.84 Å [ErS₆ octahedron, angles 77 to 108°]. Er2, Er4 and Er6 have 7 S at 2.68 to 2.97 Å. Er5 has 6 S at 2.63 to 2.82 Å [ErS₆ octahedron, angles 84 to 98°]. S1, S2, S3 and S8 have 4 Er at 2.65 to 2.97 Å. S4 and S6 have 4 Er at 2.63 to 2.77 Å. S5 and S7 have 5 Er at 2.73 to 2.93 Å. S9 has 5 Er (1 at 2.78, 2 at 2.81 and 2 at 2.86 Å). The shortest Er–Er distance is 3.79 Å.", "Formation energy: −2.154 eV per atom, from hcp Er (space group P6_3/mmc) and orthorhombic S₈ (space group Fddd).", "Magnetism: no moments survive from a start with parallel spins. Er's 4f moment is left out, since its 4f electrons are held in the core.", "Band gap (rVV10): 1.47 eV, direct, at Γ."]}, "run_times": {"this_calculation": ["The learned potential PET-OMat, first guess at the structure, which DFT may not use (30 atoms): 8 s on 4 vCPUs (Intel Xeon).", "VASP, rVV10 single point, 2 runs (30 atoms): 3.0 min (30 k-points) and 4.4 min (8 k-points, spin-polarised, light settings) on 32 vCPUs (AMD EPYC).", "The learned potential PET-OMat, finite-difference Hessian to precondition DFT's relaxation (30 atoms): 9 s on 4 vCPUs (Intel Xeon).", "VASP, rVV10 relaxation (30 atoms, 8 k-points, 3 steps): 16 min on 32 vCPUs (AMD EPYC).", "VASP, rVV10 single point with band energies (30 atoms, 16 k-points, bands at 57 k-points): 7.1 min on 32 vCPUs (AMD EPYC).", "Together these used 16 vCPU-hours."]}}